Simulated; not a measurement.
{"formula": "Mn2O3F", "space_group": "Amm2", "property": "Bader charges", "method": {"name": "r²SCAN+U (U = 1.7 eV on Mn), with Bader's analysis of the density", "program": "our DFT code", "known_error": "In our tests on over 100 crystals, our DFT code's and VASP's mean charges of an element differed by 0.01 e in the median, and by about 0.3 e at most, in perchlorates, where our DFT code's match a calculation with all the electrons."}, "notes": ["Sites are numbered by element in the order of the structure's list, and are given only where an element's atoms differ by 0.05 e or more.", "A Bader charge is not an oxidation state: in a salt it's usually smaller, and in an alloy it also counts how the atoms share the space.", "Our own script averages the atoms' charges, and gives any maximum of the density on a bond between two like atoms of a non-metal or metalloid to those atoms.", "Electrons between the atoms, as in an electride, count as an atom's unless the density has a maximum there.", "The remaining notes are on the crystal's structure and ground state.", "r²SCAN+U can choose the wrong magnetic order, or give one to a crystal that really has none."], "caution": "The crystal's structure or ground state is in some doubt; see the notes after the results.", "structure": {"cell": {"a": 8.895, "b": 6.229, "c": 6.506}, "sites": [["Mn", "2a", 0, 0, 0], ["Mn", "2b", 0.5, 0, 0.4831], ["Mn", "4c", 0.1665, 0, 0.4745], ["Mn", "4c", 0.3323, 0, 0.9517], ["O", "2a", 0, 0, 0.2867], ["O", "4c", 0.3306, 0, 0.6642], ["O", "4e", 0.5, 0.1957, 0.9574], ["O", "8f", 0.1672, 0.1916, 0.979], ["F", "2a", 0, 0, 0.701], ["F", "4c", 0.3431, 0, 0.2567]], "relaxed_in": "r²SCAN+U (U = 1.7 eV on Mn)", "starting_structure": "a calculated one from the Materials Project"}, "values": {"mean_charges_e": {"Mn": 1.99, "O": -1.08, "F": -0.75}, "charges_of_unlike_sites_e": {"Mn1": 2.06, "Mn2": 1.97, "Mn3": 1.91, "Mn4": 2.04}, "mean_basin_volumes_Å3": {"Mn": 7.2, "O": 11.6, "F": 10.9}}, "ground_state": {"method": "r²SCAN+U", "program": "our DFT code", "energy_above_hull_meV_per_atom": 46, "magnetic_order": "ferromagnetic", "kind_of_order_is_decided_in_this_method": false}, "notes_on_the_results": {"notes": ["The remaining notes are on the crystal's structure and ground state.", "Another structure of this formula, one from the Materials Project in space group Amm2 too but with its atoms arranged differently, lies 12 meV per atom below the crystal.", "The crystal comes out as a metal with its U, which suits insulators: a U favours moments, and an order of charges or orbitals that would open a gap can be missed."]}, "run_times": {"this_property": ["Our DFT code, r²SCAN+U single point with Bader charges (18 atoms, 486 k-points, spin-polarised): 2.1 min on 16 vCPUs (Intel Xeon)."]}}